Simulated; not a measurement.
{"formula": "RbHfF5", "space_group": "Cmce", "property": "point defect", "of": {"defect": "interstitial H"}, "method": {"name": "HSE06 supercell at one k-point, with the atoms held where r²SCAN left them after a search in PBEsol, and corrected for its size", "program": "VASP 6.6.1, with our DFT code for the band gap and the permittivities, and pydefect 0.10.1 for the correction", "known_error": "Hydrogen's levels were 0.09 eV from measured ones on average in eight semiconductors, though in wide gaps it came out deep where a shallow state is also seen."}, "notes": ["Charges from +1 to −1 were calculated, in a supercell of 84 atoms whose images lie 11.1 Å apart. There, at one mean-value k-point, away from Γ, VASP relaxed eleven defect structures with PBEsol, and then, with r²SCAN, the best at each charge that the defect held. A relaxation stops, often at its first step in the second functional, once it is predicted to gain under 4 meV more in the first or 8 meV in the second, and that gain is counted. One that runs out of steps may have up to 50 meV left. The size correction (after Kumagai and Oba) uses a static permittivity of 6.3 to 9.2 by axis.", "Only its likeliest places were calculated, so a lower one may have been missed. Only the nearest neighbours are listed, so longer bonds may be left out.", "The remaining notes are on the crystal's structure and ground state.", "The gap of a halide in r²SCAN is typically 25 to 35% too narrow, by our tests."], "caution": "Some of these results are doubtful; see the notes after them.", "structure": {"cell": {"a": 13.326, "b": 7.921, "c": 7.917}, "sites": [["Rb", "8d", 0.2033, 0, 0], ["Hf", "8f", 0, 0.1621, 0.3385], ["F", "8d", 0.4121, 0, 0], ["F", "8f", 0, 0.063, 0.7907], ["F", "8f", 0, 0.2096, 0.0643], ["F", "16g", 0.1443, 0.2142, 0.2895]], "relaxed_in": "r²SCAN", "starting_structure": "a measured one from the Crystallography Open Database"}, "values": {"host_band_gap_eV": 9.11, "stable_charges": [1, -1], "transition_levels": [{"charges": "+1/-1", "above_valence_band_eV": 6.38, "below_conduction_band_eV": 2.73}]}, "ground_state": {"method": "r²SCAN", "program": "our DFT code", "energy_above_hull_meV_per_atom": 0, "magnetic_order": "none"}, "notes_on_the_results": {"notes": ["VASP then ran HSE06 on three of the defect's structures and on the perfect cell, with the atoms held. Those are the states that were stable in r²SCAN or might become so, and the hybrid hasn't tested any other charge. The valence-band top is the perfect cell's highest level, moved by r²SCAN's step from its k-point to the true top, and the gap of 9.1 eV is HSE06's by our DFT code. These values leave out spin–orbit coupling, which narrows the ground state's gap by 0.03 eV.", "As the Fermi level rises through the gap, the defect's charge goes from +1 to −1. (+1/−1) lies 6.38 eV above the valence-band top and 2.73 eV below the conduction-band bottom. It takes more than one electron at once (negative U), and there the charge 0 lies 0.73 eV higher.", "Counting from the valence-band top, the study from r²SCAN's energies, in the same gap, has (+1/−1) at 6.27 eV.", "At a charge of +1, it has 2 F at 1.09 to 1.23 Å. At a charge of −1, it has 1 Hf at 1.86 Å, 2 F at 2.22 to 2.25 Å and 1 Rb at 2.48 Å, and one F atom has moved 0.8 Å away from it.", "HSE06 often makes so wide a gap too narrow, by a few tenths of an eV or, in the widest, by over 2 eV, so levels may lie further from one edge or both than is given, and one just inside the true gap may be missed.", "The remaining notes are on the crystal's structure and ground state.", "The crystal's relaxation began in space group P2_1/c with 28 atoms in the primitive cell, and ended within 0.03 Å of the higher symmetry of space group Cmce."]}, "run_times": {"this_property": ["Our DFT code, r²SCAN single point (28 atoms, 3×3×3 k-mesh): 22 s on 4 vCPUs (Intel Xeon).", "Our DFT code, r²SCAN single point (28 atoms, 90 k-points): 8 s on 16 vCPUs (AMD EPYC).", "Our DFT code, HSE06 single point with band energies (28 atoms, 20 k-points, bands at 3 k-points): 3.7 min on 16 vCPUs (AMD EPYC).", "Our DFT code, r²SCAN single point with band energies (28 atoms, 48 k-points, bands at 4 k-points): 14 s on 16 vCPUs (Intel Xeon).", "Our DFT code, r²SCAN DFPT Γ-point phonons, permittivity and Born charges with their ground state (28 atoms, 3×3×3 k-mesh, further k-points of its own for the field's response): 77 s on 16 vCPUs (AMD EPYC).", "pydefect, finite-size charge corrections, 13 runs: 2 to 4 s each on 4 vCPUs, summing to 39 s.", "Its runs, timed or not, include those on the perfect crystal, and the semilocal search for the defect's structures."]}}